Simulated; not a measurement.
{"formula": "Mn2P2O7", "space_group": "C2/m", "property": "magnetocrystalline anisotropy and orbital moments", "method": {"name": "r²SCAN with spin–orbit coupling, in the projected form, by second variation", "program": "dft", "known_error": "On insulators with first-row d³ or high-spin d⁵ ions in our tests, it missed the measured anisotropy by up to 0.35 meV per magnetic atom. On eight of those in the DFT code, second variation missed by up to 0.13 meV, which was half of that crystal's measured value, and gave the wrong sign for one with a tiny anisotropy. r²SCAN has no unique form for spins that can tilt. On 60 random magnets with small cells, in the DFT code but with older PAW data and coarser k-meshes, the spin–orbit part in its multicollinear form, which we trust less, differed from the projected form's by a median of 21%, and had the other sign for 6. In the projected form, second variation came within 10% of self-consistent runs for 56 of the 58 of those that had both."}, "notes": ["In the calculated order, spins are opposed in all of the Mn–Mn pairs at 3.29 Å and in none at 3.47 Å. The real crystal's pattern can be another.", "The anisotropy is for 0 K, and includes the dipolar energy.", "An element's sites are numbered as they come in the structure.", "The remaining notes are on the crystal's structure and ground state.", "In our tests on oxides of divalent Mn or Ni, the gap in r²SCAN with a U was mostly too narrow, by up to 1.8 eV.", "r²SCAN+U can choose the wrong magnetic order, or give one to a crystal that really has none."], "values": {"anisotropy_constant_MJ_per_m3": 0.15, "anisotropy_energy_meV_per_magnetic_atom": 0.059, "easy_axis": "[301]", "hard_axis": "b", "direction_is_clear_of_the_known_error": false}, "structure": {"cell": {"a": 6.646, "b": 8.599, "c": 4.55, "beta": 102.64}, "sites": [["Mn", "4g", 0, 0.3086, 0], ["P", "4i", 0.2167, 0, 0.4089], ["O", "2c", 0, 0, 0.5], ["O", "4i", 0.3733, 0, 0.7078], ["O", "8j", 0.226, 0.1472, 0.2257]], "relaxed_in": "r²SCAN+U (U = 1.7 eV on Mn)", "starting_structure": "a calculated one from the Materials Project"}, "ground_state": {"method": "r²SCAN+U", "program": "dft", "energy_above_hull_meV_per_atom": 0, "magnetic_order": "antiferromagnetic"}, "notes_on_the_results": {"notes": ["Spin–orbit coupling is added to the collinear state by second variation. In r²SCAN the spin moments within atomic spheres are Mn ±4.24, O3 ±0.04 μB. This calculation leaves out the U, so its moments and gap differ from the ground state's. Without spin–orbit coupling, and on a rough k-mesh, the gap is about 3.6 eV.", "The easiest direction comes out as [301]. Spins along c cost 0.059 meV per magnetic atom more, and along b, the hardest, 0.174. The barrier between the first two is K = 0.149 MJ/m³. In our tests on insulators semilocal functionals have missed by as much as this K, so which direction is easiest is in some doubt.", "In meV per magnetic atom, the energy along c less that along [301] is made of +0.018 from spin–orbit coupling in second variation and +0.041 from the dipolar fields between the atoms (without a sample's shape). Half the change in each element's spin–orbit energy is Mn +0.020, P +0.000, O −0.002. That splits what two elements cause together equally between them, and would add up to the first part if second order were exact.", "Orbital moments projected on orthogonalised (Löwdin) atomic orbitals are all under 0.002 μB.", "The dipolar part is summed over the spin density of the run without spin–orbit coupling. It leaves out each atom's field on itself, taking an atom to be all the points that lie nearest to it. With touching spheres as the atoms, it would be +0.030 meV per magnetic atom, in place of +0.041.", "In its projected form, r²SCAN sees the spin density only along the direction that is being tested, so a tilt of the spins away from that direction has no exchange field.", "The finest k-mesh has 320 points, with a smearing of 0.05 eV. The directions are compared by their free energies at that smearing. The PAW data and the cutoff, of 594 eV, are the defaults of the DFT code."]}, "run_times": {"this_property": ["r²SCAN single point (22 atoms, 40 k-points, spin-polarised): 16 s on 4 vCPUs (Intel Xeon).", "NumPy and SciPy, dipolar sum over the spin density: 9 s on 4 vCPUs (Intel Xeon).", "r²SCAN single point with force-theorem magnetic anisotropy, continued from the converged state, 2 runs (22 atoms, 40 k-points, spin-polarised): 75 s and 3.5 min (320-point k-mesh for the non-self-consistent bands) on 4 vCPUs (Intel Xeon).", "Together these used 21 vCPU-minutes."]}}